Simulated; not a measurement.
{"series": "Permittivity and gap: perovskite AZrO₃ with 1 Nb for Zr and 1 N for O in 8 formula units, in the lowest arrangement found, stress-free", "what_changes": "A", "about": "These values are gathered from the members' own records, and the series may have further members that aren't given here. A pair of members is compared in the methods that have both. The methods disagree on it if two put it in opposite orders, each by more than any stated margin, and it's otherwise too close to tell if one is within that margin. Signs are counted likewise. A percentage is null where the mean size is within the margin. Agreement between methods doesn't show that they're right.", "quantities": [{"quantity": "1000 over the mean static permittivity", "methods_and_checks": ["DFT in VASP at 0 K, in small ordered cells, from structures that the learned potential PET-MAD proposed. Each functional has its own relaxations. A ferroelectric cell's permittivity is that of one frozen domain. So a dopant or strain that makes it more polar can lower it here, and yet raise it at room temperature, by bringing the Curie point nearer. No such permittivity has a check against measurements. Of the checks against measurements that bear on such cells, r²SCAN+rVV10 passed 2 and missed 1, as the members' records say. It missed the check of changes with doping and alloying. A doped cell is one arrangement in one shape of cell, either of which can decide the sign of a change."], "members": [{"member": "Ba", "note": "By formal charges, its ions' shifts give a polarisation in µC/cm² of 6.2 in r²SCAN+rVV10, 6 in PBEsol and 5.3 in the LDA. Its own record lists a doubt.", "r²SCAN+rVV10": 18.5, "PBEsol": 15.7, "LDA": 18.2}, {"member": "Sr", "note": "By formal charges, its ions' shifts give a polarisation in µC/cm² of 5 in r²SCAN+rVV10, 4.7 in PBEsol and 4.2 in the LDA. Its own record lists a doubt.", "r²SCAN+rVV10": 26.6, "PBEsol": 23.9, "LDA": 27.4}], "agreement": {"margin": 0.4, "all methods": {"on_each_member's_sign": {"agree": 2, "disagree": 0}, "on_each_pair's_order": {"agree": 1, "disagree": 0}}, "PBEsol against r²SCAN+rVV10": {"on_each_member's_sign": {"agree": 2, "disagree": 0}, "on_each_pair's_order": {"agree": 1, "disagree": 0}, "mean_difference": -2.75, "mean_absolute_difference_as_percent_of_the_mean_size": 12.2, "mean_absolute_difference_in_changes_between_members_as_percent_of_their_mean_size": 1.2}, "LDA against r²SCAN+rVV10": {"on_each_member's_sign": {"agree": 2, "disagree": 0}, "on_each_pair's_order": {"agree": 1, "disagree": 0}, "mean_difference": 0.25, "mean_absolute_difference_as_percent_of_the_mean_size": 2.4, "mean_absolute_difference_in_changes_between_members_as_percent_of_their_mean_size": 13.6}}}, {"quantity": "the permittivity between fields of ±1 MV/cm along the most polarisable axis", "methods_and_checks": ["DFT in VASP at 0 K, in small ordered cells, from structures that the learned potential PET-MAD proposed. Each functional has its own relaxations. For such cells it has no check against measurements. A doped cell is one arrangement in one shape of cell, either of which can decide the sign of a change."], "members": [{"member": "Ba", "note": "Its own record lists a doubt.", "r²SCAN+rVV10": 57.1, "PBEsol": 67.6, "LDA": 58.7}, {"member": "Sr", "note": "Its own record lists a doubt.", "r²SCAN+rVV10": 40.1, "PBEsol": 45.6, "LDA": 39.5}], "agreement": {"margin": 1.7, "all methods": {"on_each_member's_sign": {"agree": 2, "disagree": 0}, "on_each_pair's_order": {"agree": 1, "disagree": 0}}, "PBEsol against r²SCAN+rVV10": {"on_each_member's_sign": {"agree": 2, "disagree": 0}, "on_each_pair's_order": {"agree": 1, "disagree": 0}, "mean_difference": 8.0, "mean_absolute_difference_as_percent_of_the_mean_size": 16.5, "mean_absolute_difference_in_changes_between_members_as_percent_of_their_mean_size": 29.4}, "LDA against r²SCAN+rVV10": {"on_each_member's_sign": {"agree": 2, "disagree": 0}, "on_each_pair's_order": {"agree": 1, "disagree": 0}, "mean_difference": 0.5, "mean_absolute_difference_as_percent_of_the_mean_size": 2.3, "mean_absolute_difference_in_changes_between_members_as_percent_of_their_mean_size": 12.9}}}, {"quantity": "the gap, in eV", "methods_and_checks": ["DFT in VASP at 0 K, in small ordered cells, from structures that the learned potential PET-MAD proposed. Each functional has its own relaxations, but for the hybrids and any G₀W₀, which are on the r²SCAN+rVV10 structures. Of the checks against measurements that bear on such cells, HSE06 passed 1 and missed none, as the members' records say. A doped cell is one arrangement in one shape of cell, either of which can decide the sign of a change."], "members": [{"member": "Ba", "note": "Its own record lists a doubt.", "r²SCAN+rVV10": 2.83, "PBEsol": 2.34, "LDA": 2.27, "HSE06": 3.81, "dielectric-dependent hybrid": 4.1}, {"member": "Sr", "note": "Its own record lists a doubt.", "r²SCAN+rVV10": 3.11, "PBEsol": 2.61, "LDA": 2.56, "HSE06": 4.2, "dielectric-dependent hybrid": 4.54}], "agreement": {"margin": 0.02, "all methods": {"on_each_member's_sign": {"agree": 2, "disagree": 0}, "on_each_pair's_order": {"agree": 1, "disagree": 0}}, "PBEsol against r²SCAN+rVV10": {"on_each_member's_sign": {"agree": 2, "disagree": 0}, "on_each_pair's_order": {"agree": 1, "disagree": 0}, "mean_difference": -0.495, "mean_absolute_difference_as_percent_of_the_mean_size": 16.7, "mean_absolute_difference_in_changes_between_members_as_percent_of_their_mean_size": 3.6}, "LDA against r²SCAN+rVV10": {"on_each_member's_sign": {"agree": 2, "disagree": 0}, "on_each_pair's_order": {"agree": 1, "disagree": 0}, "mean_difference": -0.555, "mean_absolute_difference_as_percent_of_the_mean_size": 18.7, "mean_absolute_difference_in_changes_between_members_as_percent_of_their_mean_size": 3.6}, "HSE06 against r²SCAN+rVV10": {"on_each_member's_sign": {"agree": 2, "disagree": 0}, "on_each_pair's_order": {"agree": 1, "disagree": 0}, "mean_difference": 1.04, "mean_absolute_difference_as_percent_of_the_mean_size": 34.8, "mean_absolute_difference_in_changes_between_members_as_percent_of_their_mean_size": 39.3}, "dielectric-dependent hybrid against r²SCAN+rVV10": {"on_each_member's_sign": {"agree": 2, "disagree": 0}, "on_each_pair's_order": {"agree": 1, "disagree": 0}, "mean_difference": 1.35, "mean_absolute_difference_as_percent_of_the_mean_size": 45.5, "mean_absolute_difference_in_changes_between_members_as_percent_of_their_mean_size": 57.1}}}]}